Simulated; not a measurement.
{"formula": "RbHg2F", "space_group": "Cmcm", "property": "effective masses", "method": {"name": "r²SCAN+rVV10 without spin–orbit coupling or phonons, as the bare bands' conductivity masses, averaged over each edge's carriers at 300 K", "program": "The DFT code and BoltzTraP2 26.3.1", "known_error": "In our tests against HSE06 with spin–orbit coupling, r²SCAN's mean masses were 8% off for the electrons of 12 semiconductors and 13% off for the holes of nine, which were mostly too light."}, "notes": ["A carrier's mass is the harmonic mean over directions.", "The distance to the next band is the least at one k-point, among the states within 0.1 eV of the edge.", "Spin–orbit coupling on its heavy atoms can change the masses markedly.", "Coordinates of k are in the reciprocal axes of the conventional cell."], "caution": "Some of these results are doubtful; see the notes after them.", "values": {"electron_mass_mₑ": 0.4, "electron_masses_by_direction_mₑ": {"along a": 0.24, "along c": 0.31, "along b": 5.8}, "electron_density_of_states_mass_mₑ": 1.3, "effective_density_of_conduction_states_at_300_K_per_cm3": 3.9e+19, "conduction_bottom_at": "near k = (0.38, 0.03, 0)", "distance_to_the_next_conduction_band_eV": 1.04, "hole_mass_mₑ": 1.3, "hole_masses_by_direction_mₑ": {"along a": 0.92, "along b": 1.1, "along c": 2.9}, "hole_density_of_states_mass_mₑ": 2.9, "effective_density_of_valence_states_at_300_K_per_cm3": 1.2e+20, "valence_top_at": "near k = (0.18, 0, 0)", "distance_to_the_next_valence_band_eV": 1.83}, "structure": {"cell": {"a": 3.84, "b": 30.087, "c": 3.832}, "sites": [["Rb", "4c", 0, 0.2034, 0.25], ["Hg", "4c", 0, 0.5985, 0.25], ["Hg", "4c", 0, 0.9583, 0.25], ["F", "4c", 0, 0.2955, 0.25]], "relaxed_in": "r²SCAN+rVV10", "starting_structure": "a calculated one from the Alexandria database"}, "ground_state": {"method": "r²SCAN+rVV10", "program": "dft", "energy_above_hull_meV_per_atom": 132, "magnetic_order": "none"}, "notes_on_the_results": {"notes": ["HSE06 puts the conduction bottom near k = (0, 0, 0.4), so the electrons' masses may differ from these.", "The remaining notes are on the crystal's structure and ground state.", "The crystal's strongest bonds, judged by their lengths, formed layers before its relaxation, and now form a three-dimensional network.", "In r²SCAN+rVV10, a gap as narrow as this crystal's is often half the real one, or less."]}, "run_times": {"this_property": ["r²SCAN+rVV10 single point with band energies, 2 runs (8 atoms, 112 k-points): 11 s (bands at 1 k-point) and 25 s (bands at 52 k-points) on 4 vCPUs (Intel Xeon).", "r²SCAN+rVV10 single point with band energies, 5 runs (8 atoms, 112 k-points): from 13 s (bands at 255 k-points) to 26 s (bands at 320 k-points) on 16 vCPUs (Intel Xeon), summing to 1.7 min.", "BoltzTraP2, band interpolation and Boltzmann transport (8 atoms, 2 bands, 801 irreducible k-points): 17 s on 4 vCPUs (AMD EPYC).", "Together these used 30 vCPU-minutes."]}}